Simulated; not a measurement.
{"formula": "Fr2Pb2O3", "space_group": "I2_13", "property": "relaxed structure and formation energy", "method": {"name": "r²SCAN+rVV10", "program": "dft", "known_error": "On compounds with a large volume per atom in our tests, it missed measured formation enthalpies by 0.06 eV per atom and volumes by 1.7% on average."}, "notes": ["The values with spin–orbit coupling rest on a further run, with no atom moved. All the others leave it out. In our tests on four compounds of Pb, formation energies lay 0.12 eV per atom below measured enthalpies on average without the coupling, and 0.03 below with it.", "The hull is built from a list of measured and predicted phases of these elements, in the same method. Most of those were relaxed by a learned potential and then loosely by DFT, which in a few left the potential's cell as it was.", "The formation energy is relative to bcc Fr (a calculated form, as the solid has never been made), fcc Pb and O₂ molecules.", "Nearly all the compounds of Fr from which the hull is built are copies of like elements' compounds, so a missing competing phase is likelier than usual.", "Francium has no stable isotope, so this crystal is radioactive.", "The gap in r²SCAN+rVV10 is typically 20 to 30% too narrow, by our tests.", "With spin–orbit coupling a gap in r²SCAN+rVV10 is usually too narrow, so it needn't be nearer the real one than the gap without."], "values": {"formation_energy_eV_per_atom": -1.384, "energy_above_hull_meV_per_atom": 0, "band_gap_eV": 2.02, "gap_is_direct": true, "least_direct_gap_eV": 2.02, "density_g_per_cm3": 7.9, "volume_Å3_per_atom": 27.28, "magnetic_order": "none", "formation_energy_with_spin_orbit_eV_per_atom": -1.333, "band_gap_with_spin_orbit_eV": 1.43, "least_direct_gap_with_spin_orbit_eV": 1.43, "dimensions_of_bonding": 3, "is_polar": false, "nearest_neighbours_Å": {"Pb–O": 2.17, "Fr–O": 3.21}, "neighbours": {"Fr": "6 O (3 at 3.21 and 3 at 3.22 Å)", "Pb": "3 O at 2.17 Å [PbO₃ trigonal pyramid]", "O": "2 Pb at 2.17 Å (173° apart) and 4 Fr (2 at 3.21 and 2 at 3.22 Å)"}, "shortest_distances_of_other_pairs_Å": {"Fr–Pb": 3.71}, "lowest_mixture_of_other_formulas": [{"formula": "Fr2PbO2", "space_group": "P-1", "share_of_atoms": 0.714, "formation_energy_eV_per_atom": -1.367, "structure_is_by_analogy": true}, {"formula": "PbO", "space_group": "P4/nmm", "share_of_atoms": 0.286, "formation_energy_eV_per_atom": -1.271, "structure_is_from": "the Materials Project"}], "energy_above_that_mixture_meV_per_atom": -45}, "structure": {"cell": {"a": 9.141}, "sites": [["Fr", "8a", 0.0027, 0.0027, 0.0027], ["Pb", "8a", 0.2369, 0.2369, 0.2369], ["O", "12b", 0.2515, 0, 0.25]], "relaxed_in": "r²SCAN+rVV10", "before_relaxation": {"source": "a guess, made by putting other elements into another crystal's structure, with its cell estimated from like compounds, by learned potentials and a fit to DFT's volumes", "space_group": "I2_13", "cell": {"a": 9.282}, "sites": [["Fr", "8a", 0.0068, 0.0068, 0.0068], ["Pb", "8a", 0.238, 0.238, 0.238], ["O", "12b", 0.2584, 0, 0.25]]}}, "notes_on_the_results": {"notes": ["DFT reaches this structure both by itself and after a learned potential has taken the relaxation's first steps. No distortion of lower symmetry was looked for, except any that an order of spins or orbitals brings, so the crystal may be unstable against one.", "Through its 3 O, Pb shares corners with 3 Pb (Pb–O–Pb 173°). That count leaves out Fr.", "Another structure of this formula, one built by analogy with a form of Cs₂Sn₂O₃, in space group Pnma, lies 4 meV per atom below the crystal, which counts as a tie, and has nearly the same volume.", "The relaxed crystal is itself among the listed phases, one built by analogy with a form of Cs₂Pb₂O₃.", "No moments survive from a start with parallel spins.", "The band gap is direct, at H."]}, "run_times": {"relaxation_and_ground_state": ["The learned potential PET-MAD, first guess at the structure, which DFT may not use (14 atoms): 12 s on 4 vCPUs (AMD EPYC).", "r²SCAN+rVV10 single point, 4 runs (14 atoms): from 28 s (3×3×3 k-mesh) to 2.1 min (3×3×3 k-mesh, spin-polarised) on 4 vCPUs (Intel Xeon), summing to 5.2 min.", "r²SCAN+rVV10 relaxation, 2 runs (14 atoms, 3×3×3 k-mesh): 1.9 min (4 steps) and 3.6 min (6 steps) on 4 vCPUs (Intel Xeon).", "r²SCAN+rVV10 single point with band energies, 2 runs (14 atoms, 3×3×3 k-mesh): 24 s (bands at 2 k-points) and 61 s (bands at 22 k-points) on 4 vCPUs (Intel Xeon).", "r²SCAN+rVV10+SOC single point with band energies, 2 runs (14 atoms, 3×3×3 k-mesh): 28 s (bands at 8 k-points) and 2.9 min (with a search for the band edges over many further k-points) on 16 vCPUs.", "Together these used 1.7 vCPU-hours."]}}